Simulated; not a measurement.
{"formula": "RbKSiOSeS", "space_group": "P-1", "property": "electric field gradients and quadrupole couplings", "method": {"name": "r²SCAN+rVV10", "program": "dft", "known_error": "In our tests on 74 crystals, 83 quadrupole couplings of various elements lay typically 10% from the measured ones, and within 25% four times in five, though small ones can be far off."}, "notes": ["The gradients are for atoms at rest. Vzz is the tensor's principal value of largest size. A coupling is the size of eQVzz/h, for the isotope's tabulated quadrupole moment Q (Stone, IAEA, INDC(NDS)-0833, 2021).", "The remaining notes are on the crystal's structure and ground state.", "The gap in r²SCAN+rVV10 is typically 20 to 30% too narrow, by our tests."], "caution": "Some of these results are doubtful; see the notes after them.", "values": {"sites": {"Rb": {"Vzz_1e21_V_per_m2": -5.05, "asymmetry": 0.85, "isotope": "87Rb", "quadrupole_coupling_size_MHz": 16.3, "highest_NQR_line_MHz": 9.07}, "K": {"Vzz_1e21_V_per_m2": 1.65, "asymmetry": 0.84, "Vzz_axis": "at 72° to its shortest bond (to O)", "isotope": "39K", "quadrupole_coupling_size_MHz": 2.41, "highest_NQR_line_MHz": 1.34}, "Si": {"Vzz_1e21_V_per_m2": 3.45, "asymmetry": 0.37}, "O": {"Vzz_1e21_V_per_m2": 6.46, "asymmetry": 0.8, "isotope": "17O", "quadrupole_coupling_size_MHz": 4.0, "highest_NQR_line_MHz": 1.09}, "Se": {"Vzz_1e21_V_per_m2": 25.1, "asymmetry": 0.29}, "S": {"Vzz_1e21_V_per_m2": 10.7, "asymmetry": 0.14, "isotope": "33S", "quadrupole_coupling_size_MHz": 17.9, "highest_NQR_line_MHz": 9.0}}}, "structure": {"cell": {"a": 6.803, "b": 6.975, "c": 7.003, "alpha": 83.59, "beta": 78.94, "gamma": 75.48}, "sites": [["Rb", "2i", 0.1118, 0.1839, 0.1816], ["K", "2i", 0.3625, 0.6005, 0.2986], ["Si", "2i", 0.3751, 0.0251, 0.6515], ["O", "2i", 0.3835, 0.9383, 0.4315], ["Se", "2i", 0.1494, 0.3152, 0.6828], ["S", "2i", 0.3669, 0.8086, 0.8766]], "relaxed_in": "r²SCAN+rVV10", "starting_structure": "a calculated one from the Open Quantum Materials Database"}, "ground_state": {"method": "r²SCAN+rVV10", "program": "dft", "energy_above_hull_meV_per_atom": 35, "magnetic_order": "none"}, "notes_on_the_results": {"notes": ["Where the asymmetry is near 1, Vzz's sign and axis say little.", "The remaining notes are on the crystal's structure and ground state.", "The crystal's relaxation moved far from the starting structure."]}, "run_times": {"this_property": ["r²SCAN+rVV10 single point with electric field gradients (12 atoms, 140 k-points): 15 s on 16 vCPUs (Intel Xeon)."]}}